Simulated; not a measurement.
{"formula": "Ca2Al2Sn2O9", "space_group": "Pbcn", "property": "point defect", "of": {"defect": "Cr on Sn's site"}, "method": {"name": "HSE06 supercell at one k-point, with the atoms held where r²SCAN left them after a search in PBEsol, and corrected for its size", "program": "VASP 6.6.1, with our DFT code for the band gap and the permittivities, and pydefect 0.10.1 for the correction", "known_error": "Twelve levels of V to Ni in five semiconductors, none an oxide or halide, lay 0.2 eV too near the valence band on average and up to 0.75."}, "notes": ["Charges from +2 to −2 were calculated, in a supercell of 120 atoms whose images lie 10.5 Å apart. There, at one mean-value k-point, away from Γ, VASP relaxed 30 defect structures with PBEsol, and then, with r²SCAN, the best at each charge that the defect held. A relaxation stops, often at its first step in the second functional, once it is predicted to gain under 4 meV more in the first or 8 meV in the second, and that gain is counted. One that runs out of steps may have up to 50 meV left. The size correction (after Kumagai and Oba) uses a static permittivity of 9.0 to 9.9 by axis.", "Only the nearest neighbours are listed, so longer bonds may be left out.", "The remaining notes are on the crystal's structure and ground state.", "The gap in r²SCAN is typically 20 to 30% too narrow, by our tests."], "caution": "Some of these results are doubtful; see the notes after them.", "structure": {"cell": {"a": 8.995, "b": 5.5, "c": 14.914}, "sites": [["Ca", "8d", 0.0669, 0.1376, 0.1459], ["Al", "8d", 0.1568, 0.3093, 0.5286], ["Sn", "8d", 0.1554, 0.3661, 0.834], ["O", "4c", 0, 0.4732, 0.25], ["O", "8d", 0.0146, 0.2279, 0.9259], ["O", "8d", 0.1618, 0.3089, 0.4095], ["O", "8d", 0.1674, 0.0353, 0.7723], ["O", "8d", 0.2271, 0.4199, 0.0717]], "relaxed_in": "r²SCAN", "starting_structure": "a measured one from the Crystallography Open Database"}, "values": {"host_band_gap_eV": 4.84, "stable_charges": [2, 1, 0, -1], "transition_levels": [{"charges": "+2/+1", "above_valence_band_eV": 0.42, "below_conduction_band_eV": 4.41}, {"charges": "+1/0", "above_valence_band_eV": 1.24, "below_conduction_band_eV": 3.6}, {"charges": "0/-1", "above_valence_band_eV": 2.49, "below_conduction_band_eV": 2.35}]}, "ground_state": {"method": "r²SCAN", "program": "our DFT code", "energy_above_hull_meV_per_atom": 0, "magnetic_order": "none"}, "notes_on_the_results": {"notes": ["VASP then ran HSE06 on five of the defect's structures and on the perfect cell, with the atoms held. Those are the states that were stable in r²SCAN or might become so, with any other spin that lay lowest in PBEsol but that neither of the two could hold, and the hybrid hasn't tested any other charge. The valence-band top is the perfect cell's highest level, moved by r²SCAN's step from its k-point to the true top, and the gap of 4.8 eV is HSE06's by our DFT code. These values leave out spin–orbit coupling, which hardly changes the ground state's gap.", "As the Fermi level rises through the gap, the defect's charge goes from +2 to +1, then 0, then −1. (+2/+1) lies 0.42 eV above the valence-band top and 4.41 eV below the conduction-band bottom. (+1/0) lies 1.24 eV above the valence-band top and 3.60 eV below the conduction-band bottom. (0/−1) lies 2.49 eV above the valence-band top and 2.35 eV below the conduction-band bottom.", "Counting from the valence-band top, the study from r²SCAN's energies, in the same gap, has (+2/+1) at 0.99 eV; (+1/0) at 1.79 eV; (0/−1) at 2.92 eV.", "At a charge of +2, it has 6 O at 1.69 to 2.39 Å, where Sn had 6 O at 2.02 to 2.21 Å. At a charge of +1, with one unpaired electron and 84% of the atoms' spin on one Cr, it has 6 O at 1.78 to 2.24 Å, where Sn had 6 O at 2.02 to 2.21 Å. At a charge of 0, with two unpaired electrons and 94% of the atoms' spin on one Cr, it has 6 O at 1.86 to 2.20 Å, where Sn had 6 O at 2.02 to 2.21 Å. At a charge of −1, with three unpaired electrons and 98% of the atoms' spin on one Cr, it has 6 O at 1.97 to 2.13 Å, where Sn had 6 O at 2.02 to 2.21 Å.", "In HSE06 some of the charge is in a band at a charge of −2, so that state is left out.", "At a charge of +2, HSE06 leaves a force of 1.1 eV/Å, net of any in the perfect cell, on an atom, so that state might gain up to some tenths of an eV by relaxing.", "At a charge of +2, 0 and −2 at least one starting structure didn't settle, or rearranged the whole cell, and is left out. Where Cr has a partly filled d or f shell, its levels are less sure, since its structures and spins come from semilocal functionals, and a hybrid too can misplace such a shell.", "HSE06 often makes so wide a gap too narrow, by a few tenths of an eV or, in the widest, by over 2 eV, so levels may lie further from one edge or both than is given, and one just inside the true gap may be missed."]}, "run_times": {"this_property": ["Our DFT code, HSE06 single point with band energies (60 atoms, 8 k-points, bands at 1 k-point): 2.9 min on 32 vCPUs (Intel Xeon).", "Our DFT code, r²SCAN single point with band energies (60 atoms, 30 k-points, bands at 4 k-points): 17 s on 16 vCPUs (Intel Xeon).", "Our DFT code, r²SCAN DFPT Γ-point phonons, permittivity and Born charges with their ground state (60 atoms, 12 k-points, further k-points of its own for the field's response): 10 s on one H100 GPU.", "pydefect, finite-size charge corrections, 25 runs: 2 to 4 s each on 4 vCPUs, summing to 72 s.", "Its runs, timed or not, include those on the perfect crystal, and the semilocal search for the defect's structures."]}}